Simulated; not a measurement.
{"formula": "Ho2Co2Al", "space_group": "Immm", "property": "plasma frequency and Fermi velocity", "method": {"name": "r²SCAN", "program": "Our DFT code and BoltzTraP2 26.3.1", "known_error": "In our tests on 28 metals, its plasma frequencies missed the measured ones by 13% in the median and were mostly too high, most of all in the magnets Fe and FeSn, at 1.7 and 2.6 times the measured."}, "notes": ["BoltzTraP2 interpolated the bands from 2414 irreducible k-points. The sums over the Fermi surface are at 300 K, without spin–orbit coupling. The plasma frequency is Drude's, unscreened. All electrons are taken to have one mean free path λ, which isn't calculated. Correlations that make electrons heavier are left out.", "These are the figures of the magnetic order that is given, and can change much with that order.", "The remaining notes are on the crystal's structure and ground state.", "Ho is calculated as trivalent, with its 4f electrons held in the core, so their moment and levels are left out. Its PAW file is pslibrary's, regenerated with an added f projector that was set by agreement with VASP.", "r²SCAN puts the magnetic metals Cr, Fe and Co too low in energy beside many of their compounds, so one that has been made can seem unstable, most of all where that element is among its competing phases.", "r²SCAN can give a metal moments that are too large, or that the real one lacks, and can choose the wrong order."], "caution": "The crystal's structure or ground state is in some doubt; see the notes after the results.", "structure": {"cell": {"a": 4.099, "b": 5.309, "c": 8.389}, "sites": [["Ho", "4i", 0, 0, 0.2947], ["Co", "4g", 0, 0.2864, 0], ["Al", "2b", 0, 0.5, 0.5]], "relaxed_in": "r²SCAN", "starting_structure": "a calculated one from the Open Quantum Materials Database"}, "values": {"plasma_frequency_eV": 2.45, "rms_fermi_velocity_1e5_m_per_s": 2.46, "resistivity_times_mean_free_path_1e-16_ohm_m2": 21.8, "lowest_plasma_frequency_eV": 2.21, "highest_plasma_frequency_eV": 2.7, "resistivity_times_mean_free_path_along_best_axis_1e-16_ohm_m2": 19.1, "resistivity_times_mean_free_path_along_worst_axis_1e-16_ohm_m2": 24.5}, "ground_state": {"method": "r²SCAN", "program": "our DFT code", "energy_above_hull_meV_per_atom": 4, "magnetic_order_without_4f_moments": "antiferromagnetic"}, "notes_on_the_results": {"notes": ["The plasma frequency is 2.70 eV along a, 2.41 along c and 2.21 along b, with a root mean square of 2.45.", "The resistivity times λ is 19.1 × 10⁻¹⁶ Ω m² along a, 22.5 along c and 24.5 along b, with a harmonic mean of 21.8.", "The remaining notes are on the crystal's structure and ground state.", "In its magnetic order, a distortion strains the crystal by up to 0.2% and shifts atoms by up to 0.01 Å, which is averaged out in the structure that is given."]}, "run_times": {"this_property": ["Our DFT code, r²SCAN single point with band energies, 11 runs (10 atoms, 576 k-points, spin-polarised): from 26 s (bands at 111 k-points) to 58 s (bands at 603 k-points) on 16 vCPUs (AMD EPYC), summing to 7.8 min.", "BoltzTraP2, band interpolation and Boltzmann transport, 4 runs (10 atoms, 14 bands): from 5 s (111 irreducible k-points) to 31 s (2,414 irreducible k-points) on 4 vCPUs (Intel Xeon), summing to 50 s.", "Together these used 2.1 vCPU-hours."]}}